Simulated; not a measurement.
{"step": "SiH3OCH3* → SiH2OCH3* + H*", "face": "NbSi₂(10-12)", "about": "Part of a network of reactions for the thermal atomic layer deposition of NbSi2 on itself. The slab was cut from the crystal at rev-vdW-DF2's lattice (a = 4.810, c = 6.607 Å), and is 7.6 Å thick, with its lowest 52% of atoms held and Si outermost. In rev-vdW-DF2 it had the lowest surface energy, by only 1 to 3%, of 24 endings of 6 low-index faces that aren't polar, each in its smallest cell, at chemical potentials midway between those of the film's equilibria with its two neighbouring solids. In rev-vdW-DF2's tests of this slab with Cl, CO and an adatom, a finer k-mesh than the energies' moved an energy of adsorption by up to 0.006 eV (0.5%), a wider cell (where the site was the same) by 0.01 eV (1.0%), and more held layers by 0.03 eV (2.5%), where the percentages are of those energies' mean size.", "method": "Plane-wave PAW DFT in our DFT code. rev-vdW-DF2 made the structures and vibrations, from starts that learned potentials proposed, and r²SCAN+rVV10, optB88-vdW and RPBE are single points on those structures. optB88-vdW is close kin to rev-vdW-DF2, so their agreement shows little, and RPBE has no dispersion, so it binds large fragments too weakly. A star marks what is adsorbed. Each fragment is alone in its cell on a clean face, where a film that grows is crowded and rough. Energies are electronic, with no zero-point energy unless they say so. The slab is Nb27Si60, with its lowest 45 atoms held, in a cell of 1.53 nm² by 25 Å, with a dipole correction. Its k-mesh is 2×2 shifted for structures and 3×3 shifted for energies, which are extrapolated from a Gaussian smearing of 0.2 eV. Each energy had a search for lower electronic states. rev-vdW-DF2's also tested for a magnet, and the other methods have spin only where it found one. Wavenumbers are with the slab held still, so by the reduced mass the stretch of a bond to one of its atoms is too low, by up to about half where that atom is much the lighter. Reactants and products are each at their lowest found, and apart, from runs that aren't among those timed here. For a metal complex that any cycle doses, a whole silane, H2, O2, O3 and N2O, that is only among the forms in which it lands from the gas. Free molecules and solids were relaxed in rev-vdW-DF2 too, in cells and meshes of their own, and each method has one cutoff for them and the slab. Atoms count as bonded within 1.22 times the sum of their covalent radii plus 0.1 Å, and hollows of different stacking aren't told apart.", "search": "The learned potential PET-MAD began 18 scans and 40 guesses with the bonds half made, and refined the lowest, which it also tried at 24 other places. Another learned potential climbed from 32 copies of the lowest tops. DFT tried 3 of the lowest paths, and a lower one may exist. Moves between sites and conformers are taken to be faster than the step. One calculator jumped between all these structures, which is the likely cause of any warning on its trajectory's energy.", "known_errors": ["Against 15 barriers of small molecules on Ru, Rh, Ir and NiAl, derived from measurements (three are those of functionals that match molecular beams, one of them RPBE), the mean absolute error was 0.41 eV (46% of the mean size) in rev-vdW-DF2, 0.50 (55%) in r²SCAN+rVV10, 0.35 (39%) in optB88-vdW and 0.16 (18%) in RPBE. On average rev-vdW-DF2 put the 7 from the gas 0.56 eV (77%) too low, the 5 splittings on the surface 0.29 eV (31%) too low and the 3 recombinations 0.28 eV (22%) too high. In rev-vdW-DF2, 29 differences between them of over 0.2 eV (0.87 on average) were 58% off, and 86% had the right sign. So rev-vdW-DF2 missed our pass mark (0.2 eV and 25%, with differences under 50% off and 85% right in sign). RPBE met it. Trends between faces are barely tested. No measured case had a halogen, a precursor or a large ligand, or was on Mo or a silicide.", "A random 162 steps were searched again on PET-MAD alone, about three times as hard and from another seed. In rev-vdW-DF2 its top was over 0.1 eV lower (about 14% of a typical barrier) in 24, and that much higher in 11. Only 10 of the lower ones were converged saddles that lead to the products, and those were at most 0.5 eV lower.", "As a test of the program alone, VASP made r²SCAN+rVV10 single points on the same structures for 1099 steps of smaller fragments without spin. Its barriers differed from our DFT code's by a mean 0.004 eV (0.6% of their mean size), and by at most 0.03."], "outcome": "The top is a saddle that was converged on DFT's forces, with a negative curvature along its mode. DFT relaxations from its two sides gave the structures before and after it. Those could stop at 0.05 eV/Å, so either may be a shelf and no true minimum.", "top_above_the_reactants_eV": {"rev-vdW-DF2": 0.03, "r²SCAN+rVV10": 0.02, "optB88-vdW": 0.04, "RPBE": 0.04, "range": "0.02 eV, of values near zero (0.02 eV without RPBE)"}, "top_above_the_free_molecule_eV": {"rev-vdW-DF2": -1.16, "r²SCAN+rVV10": -1.25, "optB88-vdW": -0.96, "RPBE": -0.22, "range": "1.03 eV, 115% of their mean size (0.29 eV without RPBE)", "signs": "agree"}, "reaction_energy_eV": {"rev-vdW-DF2": -0.6, "r²SCAN+rVV10": -0.62, "optB88-vdW": -0.68, "RPBE": -0.49, "range": "0.19 eV, 32% of their mean size (0.08 eV without RPBE)", "signs": "agree"}, "rates": {"about": "By transition-state theory, at kT/h over the highest in free energy of the top and the two sides, with no tunnelling, diffusion or count of equivalent paths. Where two fragments meet, a constant is per site, and is to be multiplied by both coverages. The adsorbate's atoms vibrate harmonically on a rigid slab, with imaginary modes and those under 50 cm⁻¹ raised to that, which understates the entropy of what is loosely bound.", "°C": [200, 300, 400], "forward": {"rev-vdW-DF2_zero_point_change_to_the_top_eV": -0.05, "rev-vdW-DF2_prefactor_over_the_top_at_300_°C_per_s": "9.3e+12", "log10_rate_constant_per_s": {"rev-vdW-DF2": [13.0, 13.1, 13.1], "r²SCAN+rVV10": [13.0, 13.1, 13.1], "optB88-vdW": [13.0, 13.1, 13.1], "RPBE": [13.0, 13.1, 13.1], "range": [0.0, 0.0, 0.0], "range_without_RPBE": [0.0, 0.0, 0.0]}}, "backward": {"rev-vdW-DF2_zero_point_change_to_the_top_eV": -0.05, "rev-vdW-DF2_prefactor_over_the_top_at_300_°C_per_s": "9.1e+12", "log10_rate_constant_per_s": {"rev-vdW-DF2": [6.5, 7.7, 8.6], "r²SCAN+rVV10": [6.3, 7.5, 8.4], "optB88-vdW": [5.7, 7.0, 8.0], "RPBE": [7.7, 8.7, 9.4], "range": [2.0, 1.7, 1.4], "range_without_RPBE": [0.8, 0.7, 0.6]}}, "from_the_gas": {"about": "Of an ideal gas that is trapped at every collision, and then either leaves or takes this step, on 15 sites a nm².", "collisions_per_site_and_s_at_10_Pa": [10000.0, 9300.0, 8600.0], "log10_chance_per_collision": {"rev-vdW-DF2": [0.0, 0.0, 0.0], "r²SCAN+rVV10": [0.0, 0.0, 0.0], "optB88-vdW": [0.0, 0.0, 0.0], "RPBE": [-2.8, -3.1, -3.3], "range": [2.8, 3.1, 3.3], "range_without_RPBE": [0.0, 0.0, 0.0]}}}, "in_rev-vdW-DF2": {"apart": {"SiH3OCH3*": "O to 1 Si; Si to 2 Nb and 1 Si; H to 1 Nb (×2)", "SiH2OCH3*": "O to 1 Si; Si to 2 Nb and 1 Si; H to 1 Nb", "H*": "H to 1 Nb and 1 Si"}, "along_the_path": {"before": {"eV_against_the_top_on_the_structures_mesh": -0.03, "parting_Si6–H8_Å": 1.74, "bonded": "O to 1 Si; Si to 2 Nb and 1 Si; H to 1 Nb (×2)"}, "top": {"eV_against_the_top_on_the_structures_mesh": 0.0, "parting_Si6–H8_Å": 1.98, "bonded": "O to 1 Si; Si to 2 Nb and 1 Si; H to 1 Nb (×2)"}, "after": {"eV_against_the_top_on_the_structures_mesh": -0.21, "parting_Si6–H8_Å": 2.73, "bonded": "O to 1 Si; Si to 2 Nb and 1 Si; H to 1 Nb; H to 1 Nb and 1 Si"}}, "at_the_top": {"bonds_to_the_slab_Å": {"O5–Si(s)": [1.9], "Si6–Nb(s)": [2.56, 2.73], "Si6–Si(s)": [2.57], "H7–Nb(s)": [1.94], "H8–Nb(s)": [1.87]}, "own_bonds_Å": {"C1–H2": 1.1, "C1–H3": 1.1, "C1–H4": 1.1, "C1–O5": 1.45, "O5–Si6": 1.82, "Si6–H7": 1.65, "Si6–H9": 1.49}, "bader_charge_e": -0.86, "bader_charges_e": {"C1": 0.43, "H2": 0.04, "H3": 0.05, "H4": 0.03, "O5": -1.41, "Si6": 1.61, "H7": -0.61, "H8": -0.36, "H9": -0.63}, "work_function_eV": {"clean": 4.98, "with_it": 4.34}, "d_band_centre_of_the_bonded_atoms_when_clean_eV": 0.62, "largest_move_of_a_slab_atom_Å": 0.16, "wavenumbers_cm-1": "466i 81 115 129 169 198 265 280 360 476 589 611 684 735 960 1133 1147 1312 1406 1416 1433 1443 1501 2130 2938 3022 3050", "structure_Å": "C1 0.00 0.00 2.90; H2 -0.60 0.16 3.81; H3 0.91 0.61 2.93; H4 0.26 -1.07 2.80; O5 -0.78 0.44 1.77; Si6 -2.28 -0.42 1.17; H7 -1.44 -1.84 1.24; H8 -2.69 1.44 0.61; H9 -3.06 -0.58 2.43; Si(s) -0.10 0.28 0.00; Nb(s) -2.58 0.71 -1.11; Nb(s) -1.22 -2.15 -0.66"}}, "doubts": ["Some of these results are doubtful; see the notes after them."], "notes_on_the_results": {"doubts": ["SiH2OCH3* moves an atom of the slab by 1.21 Å, so it doesn't simply lie on the face as that was cut."]}, "run_times": ["a search for a fragment's poses with the learned potential PET-MAD (96 atoms): 997 s on 16 vCPUs (Intel Xeon).", "a search for a step's saddles with the learned potential PET-MAD (96 atoms): 471 s on 16 vCPUs (Intel Xeon).", "rev-vdW-DF2 search for a saddle and its ends in our DFT code, with the learned potential PET-MAD choosing the steps (96 atoms): 897 s on 16 vCPUs (AMD EPYC).", "rev-vdW-DF2 relaxation of a slab in our DFT code (87 atoms): 33 s on 16 vCPUs (AMD EPYC).", "rev-vdW-DF2 single point on a slab in our DFT code, with a search for lower electronic states, 3 runs (87 to 96 atoms): 16 to 222 s each on 16 vCPUs (AMD EPYC).", "r²SCAN+rVV10 single point on a slab in our DFT code, with a search for lower electronic states, 2 runs (87 to 96 atoms): 89 to 519 s each on 16 vCPUs (AMD EPYC, Intel Xeon).", "optB88-vdW single point on a slab in our DFT code, with a search for lower electronic states, 2 runs (87 to 96 atoms): 48 to 68 s each on 16 vCPUs (AMD EPYC).", "RPBE single point on a slab in our DFT code, with a search for lower electronic states, 2 runs (87 to 96 atoms): 24 to 112 s each on 16 vCPUs (AMD EPYC, Intel Xeon).", "searches for saddles and their ends with a learned potential, and not DFT (96 atoms): 26 s on one shared H100.", "rev-vdW-DF2 force constants of an adsorbate by finite differences in our DFT code, 2 runs (96 atoms): 423 to 445 s each on 16 vCPUs (AMD EPYC, Intel Xeon)."]}